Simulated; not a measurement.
{"formula": "Ca2Pt4AgSi3", "space_group": "P-4m2", "property": "Bader charges", "method": {"name": "r²SCAN, with Bader's analysis of the density", "program": "our DFT code", "known_error": "In our tests on over 100 crystals, our DFT code's and VASP's mean charges of an element differed by 0.01 e in the median, and by about 0.3 e at most, in perchlorates, where our DFT code's match a calculation with all the electrons."}, "notes": ["Sites are numbered by element in the order of the structure's list, and are given only where an element's atoms differ by 0.05 e or more.", "A Bader charge is not an oxidation state: in a salt it's usually smaller, and in an alloy it also counts how the atoms share the space.", "Our own script averages the atoms' charges, and gives any maximum of the density on a bond between two like atoms of a non-metal or metalloid to those atoms.", "Electrons between the atoms, as in an electride, count as an atom's unless the density has a maximum there.", "The values leave out spin–orbit coupling."], "values": {"mean_charges_e": {"Ca": 1.46, "Pt": -1.41, "Ag": -0.04, "Si": 0.92}, "charges_of_unlike_sites_e": {"Pt1": -1.28, "Pt2": -1.3, "Pt3": -1.53, "Si1": 0.29, "Si2": 1.23}, "mean_basin_volumes_Å3": {"Ca": 13.0, "Pt": 24.7, "Ag": 17.6, "Si": 13.0}}, "structure": {"cell": {"a": 4.189, "c": 10.329}, "sites": [["Ca", "2g", 0, 0.5, 0.2526], ["Pt", "1a", 0, 0, 0], ["Pt", "1b", 0.5, 0.5, 0], ["Pt", "2g", 0, 0.5, 0.6527], ["Ag", "1c", 0.5, 0.5, 0.5], ["Si", "1d", 0, 0, 0.5], ["Si", "2g", 0, 0.5, 0.876]], "relaxed_in": "r²SCAN", "starting_structure": "a calculated one from the Alexandria database"}, "ground_state": {"method": "r²SCAN", "program": "our DFT code", "energy_above_hull_meV_per_atom": 82, "magnetic_order": "none"}, "run_times": {"this_property": ["Our DFT code, r²SCAN single point with Bader charges (10 atoms, 486 k-points): 33 s on 4 vCPUs (AMD EPYC)."]}}